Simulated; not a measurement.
{"formula": "Fe2PtO", "space_group": "C2", "property": "magnetic moments under pressure", "method": {"name": "r²SCAN, from cells of slightly less and more volume with the shape and atoms relaxed, at 0 K", "program": "dft", "known_error": "In our tests of r²SCAN on three strongly magnetic metals, the net moment's fall with pressure was within 12% of the measured one in two of them, but three times too small in YFe₂, and in 29 crystals whose d ln m/d ln V was 1 or more, another meta-GGA found no magnetic order in half, and typically differed by a factor of two in the rest."}, "notes": ["The values leave out spin–orbit coupling.", "The remaining notes are on the crystal's structure and ground state.", "r²SCAN can give a metal moments that are too large, or that the real one lacks, and can choose the wrong order."], "values": {"log_moment_slope_with_log_volume": 0.12, "hydrostatic_bulk_modulus_GPa": 134}, "structure": {"cell": {"a": 7.548, "b": 6.978, "c": 5.186, "beta": 127.19}, "sites": [["Fe", "4c", 0.1455, 0, 0.4584], ["Fe", "4c", 0.2275, 0.3484, 0.9194], ["Pt", "2a", 0, 0.5754, 0], ["Pt", "2b", 0, 0.6683, 0.5], ["O", "2a", 0, 0.988, 0], ["O", "2b", 0, 0.224, 0.5]], "relaxed_in": "r²SCAN", "starting_structure": "a calculated one from the Alexandria database"}, "ground_state": {"method": "r²SCAN", "program": "dft", "energy_above_hull_meV_per_atom": 380, "magnetic_order": "ferromagnetic"}, "notes_on_the_results": {"notes": ["With 2% less and more volume (steps of 0.02 in ln V), and the shape and atoms relaxed, in the same magnetic order, the pressure changes by +2.80 and −2.55 GPa, which is a bulk modulus of 134 GPa. Each 1% of volume changes a by 0.34%, b by 0.61% and c by 0.16%, and the angles too.", "The integral of the spin density's size, which is 2.03 μB per atom, changes by −0.24% when squeezed and by +0.22% when stretched, so d ln m/d ln V is 0.12. The net moment changes by −0.010 and +0.011 μB per formula unit.", "The remaining notes are on the crystal's structure and ground state.", "The crystal's relaxation began in space group I-42d with 8 atoms in the primitive cell, and didn't keep that symmetry."]}, "run_times": {"this_property": ["r²SCAN relaxation in a fixed cell, 7 runs (16 atoms, 405 k-points, spin-polarised): from 75 s (2 steps) to 2.6 min (5 steps) on 16 vCPUs (AMD EPYC), summing to 15 min."]}}